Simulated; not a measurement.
{"title": "PH₃(g) → PH₂* + H*, at two bonded surface atoms (bare Ga and bare As) on GaAs(110), strained by +1.5% in its plane", "sort": "dissociative adsorption", "process": "epitaxy on GaAs from the vapour, or its doping, pretreatment or contamination", "equation": "PH₃(g) → PH₂* + H*", "surface": "GaAs(110), strained by +1.5% in its plane: unreconstructed, and the face of cleavage rather than the usual one of growth. It is clean. The site is two bonded surface atoms (Ga and As), which are bare. In the equation, * marks a group on the surface.", "molecules": ["phosphine"], "series": [{"series": "dissociative adsorption, as the strain changes (reaction: PH₃(g) → PH₂* + H*; crystal: GaAs; face: (110); cover of the other sites: none; at two bonded surface atoms (bare Ga and bare As))", "what_changes": "the strain", "here": "strained by +1.5% in its plane"}, {"series": "dissociative adsorption, as the reaction changes (crystal: GaAs; face: (110); cover of the other sites: none; strain: strained by +1.5% in its plane; at two bonded surface atoms (bare Ga and bare As))", "what_changes": "the reaction", "here": "PH₃(g) → PH₂* + H*"}], "method": {"slab": "The slab has 5 atomic layers, and was built, before its strain, at the bulk's r²SCAN+rVV10 lattice constants. Its lowest layer is held, as is the underside's ending of H. The top's reconstruction and cover were chosen, and weren't tested against others. For this record DFT relaxed all but the 24 held atoms of the slab's 72 (Ga₃₀As₃₀H₁₂), in a periodic cell of 12.16 by 11.46 Å at 90° (1.39 nm²) that is 25 Å high.", "dft": "Plane-wave PAW DFT in our DFT code, with a cutoff of 510 eV (around which the plane waves fade out), a 2×2 mesh of k-points shifted from Γ by 0.5 and 0.5 of a step, Gaussian smearing of 0.02 eV and a dipole correction. Each gas is one molecule in a box, at the same cutoff. Structures were converged on r²SCAN+rVV10's own forces, to 0.03 eV/Å unless a doubt says otherwise, by our optimiser, in which a learned potential only chooses the next point. Each energy is then a single point with a search for lower electronic states, magnetic ones included. The values in HSE06-D3(BJ), rev-vdW-DF2, RPBE and ωB97M-V are such single points on r²SCAN+rVV10's structures, and not those methods' own minima or saddles. RPBE has no dispersion term, so can put a state that dispersion binds, as it does a large adsorbed molecule, far too high.", "search": "Paths were searched with the potential PET-MAD (PET-MAD-S 1.6, learned from r²SCAN without spin), with D3(BJ) added. From 2 choices of reacting atoms it relaxed 106 poses with the bonds half made, tried to climb from 16 of them to saddles, and drove the bonds from 10 other starts, and found 16 paths, repeats included. The choices were of these sorts: PH₂ goes to the Ga atom and H to the As atom; PH₂ goes to the As atom and H to the Ga atom. 4 of the lowest paths were then tried in DFT. The record gives one that runs downhill from the gas if there is one, and otherwise the lowest, preferring those without side reactions. Each saddle has a negative curvature in DFT, and was followed down on both sides. A lower path, or another reaction altogether, may exist. Any barrier between the gas and the path's start wasn't searched for in DFT.", "zero_point_terms": "They are harmonic, from the vibrations of 10 atoms at and around the reacting bonds, with all the others held. Each is for r²SCAN+rVV10's own states, and needn't suit a method whose value is between others.", "warnings": "The optimiser's points go through the program's interface for dynamics, which can warn of a trajectory's energy whenever the search jumps to an unrelated structure. A real change of electronic state at a given structure shows against its single point, and is then listed as a doubt."}, "known_errors": ["This sort of step missed our check against measurements. Against 3 measured activation energies of hydrides' and HCl's sticking on Si(001) and Ge(001), with zero-point terms added and the lowest of our mechanisms for each, r²SCAN+rVV10 was off by 0.33 eV on average (98% of their mean size), and too low in each. On the same structures the error was 0.26 eV (77%) in HSE06-D3(BJ), 0.21 eV (62%) in rev-vdW-DF2, 0.19 eV (57%) in RPBE. An apparent activation energy of sticking is only a rough measure of the saddle's energy from the gas.", "In 94 random steps of this kind, a second search with two to four times the tries found a path more than 0.1 eV lower, or one with no barrier, in 6, where barriers averaged 1.0 eV. Six slower ones hadn't ended, and neither search can find a mechanism that wasn't among its routes.", "On our structures, mostly of non-metals, VASP's single points repeated 133 of r²SCAN+rVV10's barriers to 0.008 eV on average (1% of their mean size), and 159 reaction energies to 0.012 eV (1%). A finer k-mesh moved such values by under 0.01 eV on average (under 1%), and by 0.17 eV at most.", "Energies are electronic ones, extrapolated to no smearing, with no zero-point, thermal or entropy terms and no spin–orbit coupling. They hold for this slab and coverage, and the slab's size wasn't varied for this case."], "reacting_bonds": {"site_and_mechanism": "PH₂ goes to the Ga atom and H to the As atom", "bonds_to_form": ["P73–Ga5", "H74–As2"], "bonds_to_break": ["P73–H74"]}, "outcome": "One saddle was found on the path.", "values": [{"quantity": "barrier", "definition": "The energy of the saddle less that of the path's start.", "eV": {"r²SCAN+rVV10": 1.33, "HSE06-D3(BJ)": 1.39, "rev-vdW-DF2": 1.31, "RPBE": 1.3, "ωB97M-V": 1.63}, "agreement": "The slab's 4 methods with dispersion span 0.32 eV, or 24% of r²SCAN+rVV10's value.", "zero_point_term_to_add_eV": {"r²SCAN+rVV10": -0.11}}, {"quantity": "saddle's energy from the gas", "definition": "The energy of the saddle less that of the reactants apart. It's negative where the saddle lies below the gas's level.", "eV": {"r²SCAN+rVV10": 0.5, "HSE06-D3(BJ)": 0.43, "rev-vdW-DF2": 0.64, "RPBE": 1.1, "ωB97M-V": 0.85}, "agreement": "The slab's 4 methods with dispersion agree on the sign, and span 0.42 eV, or 84% of r²SCAN+rVV10's value. RPBE, without dispersion, has the same sign as r²SCAN+rVV10.", "zero_point_term_to_add_eV": {"r²SCAN+rVV10": -0.04}}, {"quantity": "reverse barrier", "definition": "The energy of the saddle less that of the path's end.", "eV": {"r²SCAN+rVV10": 1.1, "HSE06-D3(BJ)": 1.18, "rev-vdW-DF2": 1.09, "RPBE": 1.11, "ωB97M-V": 1.44}, "agreement": "The slab's 4 methods with dispersion span 0.35 eV, or 32% of r²SCAN+rVV10's value.", "zero_point_term_to_add_eV": {"r²SCAN+rVV10": -0.07}}, {"quantity": "adsorption energy", "definition": "The energy of the path's start less that of the reactants apart. It's negative where the gas binds, before it reacts. Only places near the reacting sites were searched.", "eV": {"r²SCAN+rVV10": -0.83, "HSE06-D3(BJ)": -0.96, "rev-vdW-DF2": -0.66, "RPBE": -0.2, "ωB97M-V": -0.78}, "agreement": "The slab's 4 methods with dispersion agree on the sign, and span 0.30 eV, or 36% of r²SCAN+rVV10's value. RPBE, without dispersion, has the same sign as r²SCAN+rVV10.", "zero_point_term_to_add_eV": {"r²SCAN+rVV10": 0.07}}, {"quantity": "reaction energy", "definition": "The energy of the path's end less that of the reactants apart. It's negative where the step releases energy. The product is the minimum in which this path ends, and may not be the lowest.", "eV": {"r²SCAN+rVV10": -0.6, "HSE06-D3(BJ)": -0.75, "rev-vdW-DF2": -0.44, "RPBE": -0.01, "ωB97M-V": -0.59}, "agreement": "The slab's 4 methods with dispersion agree on the sign, and span 0.31 eV, or 52% of r²SCAN+rVV10's value.", "zero_point_term_to_add_eV": {"r²SCAN+rVV10": 0.03}}], "rate_constants": {"about": "log₁₀ of rates in s⁻¹ over one saddle at one site, by harmonic transition-state theory. Each takes its method's energies, and r²SCAN+rVV10's quantum vibrations of the atoms that the zero-point terms cover, with those under 50 cm⁻¹ raised to that. The spread is that of the methods with dispersion. It isn't the whole error, since tunnelling, other paths, anharmonic motion and the other atoms' entropy are left out. None is given where a barrier is too low for the theory, or from a molecule that the method binds by under 3kT. They haven't been checked against measurements, and aren't rates of growth or etching.", "tables": [{"of": "From the gas over the saddle. It's for a free site and an ideal gas at 1 Torr, and holds while adsorbed molecules mostly desorb again. None is given where they would mostly fill the site.", "rates": [{"celsius": 400, "log10_per_second": {"r²SCAN+rVV10": -1.4, "HSE06-D3(BJ)": -0.8, "rev-vdW-DF2": -2.4, "RPBE": -5.8, "ωB97M-V": -4.0}, "spread_in_decades": 3.2}, {"celsius": 550, "log10_per_second": {"r²SCAN+rVV10": -0.6, "HSE06-D3(BJ)": -0.2, "rev-vdW-DF2": -1.5, "RPBE": -4.3, "ωB97M-V": -2.7}, "spread_in_decades": 2.5}, {"celsius": 700, "log10_per_second": {"r²SCAN+rVV10": -0.1, "HSE06-D3(BJ)": 0.3, "rev-vdW-DF2": -0.8, "RPBE": -3.2, "ωB97M-V": -1.9}, "spread_in_decades": 2.2}]}, {"of": "From the path's start over the saddle. The molecule can desorb instead, so this doesn't rank gases by how readily they react.", "rates": [{"celsius": 400, "log10_per_second": {"r²SCAN+rVV10": 3.1, "HSE06-D3(BJ)": 2.6, "rev-vdW-DF2": 3.3, "RPBE": null, "ωB97M-V": 0.8}, "spread_in_decades": 2.5}, {"celsius": 550, "log10_per_second": {"r²SCAN+rVV10": 4.8, "HSE06-D3(BJ)": 4.4, "rev-vdW-DF2": 4.9, "RPBE": null, "ωB97M-V": 2.9}, "spread_in_decades": 2.0}, {"celsius": 700, "log10_per_second": {"r²SCAN+rVV10": 6.0, "HSE06-D3(BJ)": 5.7, "rev-vdW-DF2": 6.1, "RPBE": null, "ωB97M-V": 4.4}, "spread_in_decades": 1.7}]}, {"of": "Backwards from the path's end over the saddle.", "rates": [{"celsius": 400, "log10_per_second": {"r²SCAN+rVV10": 4.6, "HSE06-D3(BJ)": 4.1, "rev-vdW-DF2": 4.7, "RPBE": 4.6, "ωB97M-V": 2.1}, "spread_in_decades": 2.6}, {"celsius": 550, "log10_per_second": {"r²SCAN+rVV10": 6.1, "HSE06-D3(BJ)": 5.6, "rev-vdW-DF2": 6.2, "RPBE": 6.0, "ωB97M-V": 4.0}, "spread_in_decades": 2.2}, {"celsius": 700, "log10_per_second": {"r²SCAN+rVV10": 7.1, "HSE06-D3(BJ)": 6.7, "rev-vdW-DF2": 7.2, "RPBE": 7.0, "ωB97M-V": 5.3}, "spread_in_decades": 1.9}]}]}, "states": {"about": "All of these are r²SCAN+rVV10's, unless a key names another method. An atom's number is its place in the cell, and a bonded neighbour is any atom within about 1.3 times the sum of the covalent radii, which at a saddle can be a mere contact. Energies count from the surface before the step, with any arriving gas far away. An imaginary wavenumber is from DFT's curvature along a direction that the optimiser's model gave, so its size is a lower limit. Stiff vibrations are the harmonic ones above 1300 cm⁻¹, of the atoms around the reacting bonds alone. A slab's gap and edges are those of the whole thin slab at its k-points, surface states and underside included, so they aren't the material's own. Those points omit Γ, so they can overstate even the slab's gap, and serve only to compare states. Where a molecule has no bound empty level, its LUMO is a state of its box. The dipole is the whole cell's, and is positive where its positive end is on top.", "in_order": [{"state": "the surface before the step", "is": "a minimum", "bonded_neighbours_Å": {"As2": "Ga5 2.43, Ga4 2.44, Ga14 2.47", "Ga5": "As17 2.42, As2 2.43, As3 2.44"}, "bader_charges_e": {"As2": -0.63, "Ga5": 0.67}, "gap_eV": {"r²SCAN+rVV10": 1.75, "HSE06-D3(BJ)": 2.13}, "band_edges_from_the_vacuum_eV": {"r²SCAN+rVV10": {"highest_filled": -5.52, "lowest_empty": -3.77}, "HSE06-D3(BJ)": {"highest_filled": -5.69, "lowest_empty": -3.56}}, "dipole_e_Å": -0.13}, {"state": "the arriving gas", "is": "a molecule of PH₃", "lengths_Å": {"P73–H74": 1.42}, "stiff_vibrations_per_cm": [2395, 2403, 2405], "bonded_neighbours_Å": {"P73": "H74 1.42, H75 1.42, H76 1.42", "H74": "P73 1.42"}, "bader_charges_e": {"P73": 1.52, "H74": -0.51}, "homo_lumo_gap_eV": {"r²SCAN+rVV10": 6.77, "HSE06-D3(BJ)": 6.92}}, {"state": "the path's start", "is": "a minimum", "energy_eV": -0.83, "lengths_Å": {"P73–Ga5": 2.49, "H74–As2": 3.83, "P73–H74": 1.41}, "stiff_vibrations_per_cm": [2415, 2452, 2465], "bonded_neighbours_Å": {"As2": "Ga4 2.43, Ga14 2.45, Ga5 2.47", "Ga5": "As17 2.44, As3 2.47, As2 2.47, P73 2.49", "P73": "H76 1.41, H74 1.41, H75 1.41, Ga5 2.49", "H74": "P73 1.41"}, "bader_charges_e": {"As2": -0.66, "Ga5": 0.72, "P73": 1.6, "H74": -0.49, "sum over the atoms from the gas": 0.14}, "gap_eV": {"r²SCAN+rVV10": 1.79, "HSE06-D3(BJ)": 2.17}, "dipole_e_Å": 0.29}, {"state": "the saddle", "is": "a saddle", "energy_eV": 0.5, "lengths_Å": {"P73–Ga5": 2.37, "H74–As2": 1.76, "P73–H74": 1.81}, "angles_deg": {"H74–P73–Ga5": 79, "P73–H74–As2": 119}, "imaginary_wavenumber_per_cm": 872, "stiff_vibrations_per_cm": [2351, 2426], "bonded_neighbours_Å": {"As2": "H74 1.76, Ga4 2.43, Ga14 2.46, Ga5 2.52", "Ga5": "P73 2.37, As17 2.42, As3 2.46, As2 2.52", "P73": "H75 1.41, H76 1.42, H74 1.81, Ga5 2.37", "H74": "As2 1.76, P73 1.81"}, "bader_charges_e": {"As2": -0.61, "Ga5": 0.75, "P73": 0.82, "H74": 0.02, "sum over the atoms from the gas": -0.15}, "gap_eV": {"r²SCAN+rVV10": 1.81, "HSE06-D3(BJ)": 2.2}, "dipole_e_Å": 0.01}, {"state": "the path's end", "is": "a minimum", "energy_eV": -0.6, "lengths_Å": {"P73–Ga5": 2.33, "H74–As2": 1.51, "P73–H74": 4.04}, "stiff_vibrations_per_cm": [2186, 2354, 2369], "bonded_neighbours_Å": {"As2": "H74 1.51, Ga4 2.45, Ga14 2.47, Ga5 2.58", "Ga5": "P73 2.33, As3 2.46, As17 2.48, As2 2.58", "P73": "H76 1.42, H75 1.42, Ga5 2.33", "H74": "As2 1.51"}, "bader_charges_e": {"As2": -0.3, "Ga5": 0.77, "P73": 0.72, "H74": -0.21, "sum over the atoms from the gas": -0.49}, "gap_eV": {"r²SCAN+rVV10": 1.79, "HSE06-D3(BJ)": 2.19}, "dipole_e_Å": -0.24}]}, "structures": {"about": "Positions in Å of the reacting groups and the atoms that hold them, with the vacuum along +z. The slab is periodic in its plane, so two bonded atoms may be printed a cell apart. The minima and saddles are r²SCAN+rVV10's.", "the path's start": "As2 4.06 1.20 15.40; As3 8.12 1.19 15.39; Ga4 2.03 2.37 14.74; Ga5 6.09 2.52 14.94; Ga14 4.05 -0.04 13.28; As17 6.08 4.23 13.20; P73 6.17 3.86 17.04; H74 5.88 3.09 18.18; H75 5.30 4.95 17.23; H76 7.39 4.44 17.43", "the saddle": "As2 4.06 1.36 15.13; As3 8.11 1.20 15.39; Ga4 1.93 2.43 14.70; Ga5 6.20 2.70 15.04; Ga14 4.05 -0.18 13.21; As17 6.10 4.27 13.20; P73 5.43 3.13 17.24; H74 4.46 1.66 16.81; H75 4.46 4.14 17.11; H76 6.28 3.74 18.21", "the path's end": "As2 4.08 1.47 15.04; As3 8.13 1.15 15.42; Ga4 1.86 2.45 14.72; Ga5 6.29 2.78 15.30; Ga14 4.06 -0.12 13.15; As17 6.09 4.19 13.27; P73 6.02 3.75 17.40; H74 3.88 0.54 16.21; H75 5.14 4.77 16.94; H76 7.17 4.58 17.26"}, "run_times": ["relaxations with the learned potential PET-MAD and D3(BJ) (72 atoms): 17 s on 8 vCPUs (AMD EPYC).", "search for the step's paths with the learned potential PET-MAD and D3(BJ) (76 atoms): 1,413 s on 16 vCPUs (AMD EPYC).", "r²SCAN+rVV10 relaxation in our DFT code, with the learned potential PET-MAD choosing the steps, 3 runs (72 to 76 atoms): 70 to 120 s each on 16 vCPUs (AMD EPYC, Intel Xeon).", "r²SCAN+rVV10 single point in our DFT code, with a search for lower electronic states, 6 runs (72 to 76 atoms): 107 to 212 s each on 16 vCPUs (AMD EPYC, AMD EPYC 9755, Intel Xeon).", "r²SCAN+rVV10 relaxation of a molecule in our DFT code, with the learned potential PET-MAD choosing the steps, 2 runs (4 atoms): 12 to 22 s each on 8 vCPUs (AMD EPYC).", "r²SCAN+rVV10 single point of a molecule in our DFT code, with a search for lower electronic states (4 atoms): 16 s on 8 vCPUs (AMD EPYC).", "r²SCAN+rVV10 search for saddles and their ends in our DFT code, with the learned potential PET-MAD choosing the steps (76 atoms): 2,420 s on 16 vCPUs (Intel Xeon).", "rev-vdW-DF2 single point of a molecule in our DFT code, with a search for lower electronic states (4 atoms): 9 s on 8 vCPUs (AMD EPYC).", "RPBE single point of a molecule in our DFT code, with a search for lower electronic states (4 atoms): 6 s on 8 vCPUs (AMD EPYC).", "HSE06-D3(BJ) single point of a molecule in our DFT code, with a search for lower electronic states (4 atoms): 10 s on 8 vCPUs (AMD EPYC).", "ωB97M-V single point of a molecule in our DFT code, with a search for lower electronic states (4 atoms): 29 s on 8 vCPUs (AMD EPYC).", "rev-vdW-DF2 single point in our DFT code, with a search for lower electronic states (72 atoms): 82 s on 16 vCPUs (Intel Xeon).", "RPBE single point in our DFT code, with a search for lower electronic states (72 atoms): 116 s on 16 vCPUs (Intel Xeon 6975P-C).", "HSE06-D3(BJ) single point in our DFT code, with a search for lower electronic states (72 atoms): 1,131 s on 16 vCPUs (Intel Xeon).", "ωB97M-V single point in our DFT code, with a search for lower electronic states (72 atoms): 4,437 s on 16 vCPUs (AMD EPYC 9755).", "rev-vdW-DF2 single points on 3 structures in our DFT code, with a search for lower electronic states (76 atoms): 818 s on 16 vCPUs (Intel Xeon).", "RPBE single points on 3 structures in our DFT code, with a search for lower electronic states (76 atoms): 190 s on 16 vCPUs (AMD EPYC).", "HSE06-D3(BJ) single points on 3 structures in our DFT code, with a search for lower electronic states (76 atoms): 3,393 s on 16 vCPUs (Intel Xeon 6975P-C).", "ωB97M-V single points on 3 structures in our DFT code, with a search for lower electronic states (76 atoms): 6,307 s on 16 vCPUs (AMD EPYC).", "r²SCAN+rVV10 force constants by finite differences in our DFT code, 4 runs (72 to 76 atoms): 542 to 2,559 s each on 16 vCPUs (AMD EPYC, AMD EPYC 9755, Intel Xeon).", "r²SCAN+rVV10 force constants by finite differences in our DFT code (4 atoms): 36 s on 8 vCPUs (AMD EPYC)."]}